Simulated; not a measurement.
{"material": "Tl(0001) on Mg₂SiO₄(100) (olivine structure)", "family": "metal films on oxides and halides", "design": {"metal": "Tl(0001)", "substrate": "Mg2SiO4(100)"}, "interface": "Tl(0001) on Mg₂SiO₄(100) (olivine structure)", "metal_structure": "hcp", "model": "A clean film on a clean face, at 0 K. It is strained to a common cell with at least six of its atoms to a layer, and never to a smaller one or a multiple of that, even where the two lattices match, so it usually meets the face at many different sites. The work of adhesion is the work to part them, or twice the metal's surface energy if that is less. The contact angle follows from it by the Young–Dupré equation.", "method": "r²SCAN+rVV10 with PAW at 450 eV, in the DFT code. The learned potential PET-MAD searched for the face's reconstruction and the film's placing, and DFT relaxed the lowest that it found, with the ceramic's lower half held and the film's outer layers rigid. There is no dipole correction. Each material's crystal and surface energy, and an insulator's band edges, were calculated once beforehand, and aren't among this design's timed runs.", "check_against_measurements": {"summary": "The work of adhesion was compared with published wetting, mostly read at second hand (Harding 1970, Ogino 1973, Li 1992, Gladkikh 2015, and others). Nearly all is of liquid drops, whose works were divided by 0.78, the median ratio of the liquids' measured tensions to the calculated surface energies. On 46 pairs, changes were 0.73 J/m² off, against 0.84 for predicting none, but changes of substrate alone were no better than predicting none, and Fe, Co and Ni on silica came out about 1 J/m² too low. So the least change is supported only for a change of metal. A single contact angle, fitted to all pairs, does better, at 0.60. Pairs that reacted in the laboratory were left out, though some are allowed here, such as Ti on MgO. The angle was not scored, and the height and the barrier are unchecked. Three pairs that were found later, on Y₂O₃ and BaTiO₃, were missed by 0.4 to 0.6 J/m², and leave those figures nearly as they are. Only 16 of the listed crystals were compared, so the rest are unchecked, as are films of Sb, Bi and compounds.", "properties": {"work of adhesion": {"bar": "missed, with an error in a change of 0.73 J/m² where at most 0.45 was allowed, and 73% of signs right where 80% were needed", "least_change_taken_as_resolved": "0.8 J/m²"}}, "failed": {"a work of adhesion's change between two substrates": "an error in a change of 0.68 J/m², against a bar of 0.45 and 0.60 for predicting no change"}}, "work_of_adhesion_J_per_m2": 0.6, "work_to_part_J_per_m2": 0.6, "work_to_part_before_sides_relax_J_per_m2": 0.78, "work_to_part_by_PET_MAD_J_per_m2": 0.41, "given_back_as_sides_relax_J_per_m2": {"film": 0.1, "ceramic": 0.08}, "contact_angle_degrees": 74, "metal_surface_energy_J_per_m2": 0.47, "ceramic_surface_energy_mean_of_both_faces_J_per_m2": 1.37, "first_layer_above_highest_ceramic_atom_angstrom": 2.4, "first_layer_to_nearest_ceramic_atom": {"Tl–Mg": {"least_angstrom": 2.92, "mean_angstrom": 3.43, "film_atoms": 8, "film_atoms_near_the_least": 3, "near_means_within_angstrom": 0.35}, "Tl–O": {"least_angstrom": 2.74, "mean_angstrom": 3.34, "film_atoms": 8, "film_atoms_near_the_least": 3, "near_means_within_angstrom": 0.35}, "Tl–Si": {"least_angstrom": 3.43, "mean_angstrom": 4.19, "film_atoms": 8, "film_atoms_near_the_least": 4, "near_means_within_angstrom": 0.35}}, "in_the_top_angstrom_of_a_cell_of_the_bare_face": "1 Mg, 2 O and 1 Si", "area_angstrom2": 84.7, "film_principal_strains": [0.0196, -0.0145], "angle_as_laid_between_film_shortest_in_plane_bond_and_face_shortest_repeat_degrees": 0.0, "k_mesh": [4, 2, 1], "electron_barrier_with_HSE06_edges_eV": 3.1, "ceramic_HSE06_gap_on_its_mesh_eV": 6.75, "barrier_range_over_the_middle_atoms_eV": 0.37, "barrier_definition": "The bulk's HSE06 conduction edge, lined up on the electrostatic potential at the slab's middle atoms, less the slab's r²SCAN+rVV10 Fermi level. The range is the span of those atoms' line-ups. That span is between single sites of a thin, relaxed slab, and isn't the mean's error. In 173 test designs the innermost atoms alone moved the mean by at most about 0.25 eV.", "bulk_HSE06_and_r2SCAN_edges_seconds_on_16_CPUs": 66, "crystals": ["Mg₂SiO₄ is indexed in Pnma, with a = 10.146 Å, b = 5.956 Å, c = 4.743 Å, as DFT relaxed it. It started from the Crystallography Open Database's entry 9014297, which PET-MAD relaxed first."], "structure_relaxed_by_PET_MAD": {"cell_angstrom": [[-5.956, 0.0, 0.0], [0.0, -14.23, 0.0], [0.0, 0.0, 30.879]], "elements": ["Mg", "Mg", "Mg", "O", "O", "O", "O", "O", "O", "Si", "Si", "Si", "O", "O", "O", "O", "O", "O", "Mg", "Mg", "Mg", "Mg", "Mg", "Mg", "O", "O", "O", "O", "O", "O", "Si", "Si", "Si", "O", "O", "O", "O", "O", "O", "Mg", "Mg", "Mg", "Mg", "Mg", "Mg", "O", "O", "O", "O", "O", "O", "Si", "Si", "Si", "O", "O", "O", "O", "O", "O", "Mg", "Mg", "Mg", "Mg", "Mg", "Mg", "O", "O", "O", "O", "O", "O", "Si", "Si", "Si", "O", "O", "O", "O", "O", "O", "Mg", "Mg", "Mg", "Tl", "Tl", "Tl", "Tl", "Tl", "Tl", "Tl", "Tl", "Tl", "Tl", "Tl", "Tl", "Tl", "Tl", "Tl", "Tl", "Tl", "Tl", "Tl", "Tl", "Tl", "Tl", "Tl", "Tl", "Tl", "Tl", "Tl", "Tl", "Tl", "Tl", "Tl", "Tl"], "positions_angstrom": [[-1.492, -6.914, 5.5], [-1.492, -2.17, 5.5], [-1.492, -11.657, 5.5], [-3.137, -6.077, 5.678], [-3.137, -1.334, 5.678], [-3.137, -10.82, 5.678], [-5.801, -6.078, 5.678], [-5.801, -1.334, 5.678], [-5.801, -10.821, 5.678], [-4.469, -6.73, 6.356], [-4.469, -1.987, 6.356], [-4.469, -11.473, 6.356], [-4.469, -8.321, 6.511], [-4.469, -3.578, 6.511], [-4.469, -13.064, 6.511], [-1.491, -8.232, 6.859], [-1.491, -3.488, 6.859], [-1.491, -12.975, 6.859], [-5.908, -9.463, 7.341], [-5.908, -4.72, 7.341], [-5.908, -14.206, 7.341], [-3.03, -9.463, 7.342], [-3.03, -4.72, 7.342], [-3.03, -14.206, 7.342], [-4.469, -6.024, 7.875], [-4.469, -1.28, 7.875], [-4.469, -10.767, 7.875], [-1.491, -5.875, 8.245], [-1.491, -1.132, 8.245], [-1.491, -10.618, 8.245], [-1.49, -7.482, 8.363], [-1.49, -2.739, 8.363], [-1.49, -12.225, 8.363], [-2.788, -8.188, 9.05], [-2.788, -3.445, 9.05], [-2.788, -12.931, 9.05], [-0.193, -8.188, 9.05], [-0.193, -3.444, 9.05], [-0.193, -12.931, 9.05], [-4.467, -7.156, 9.618], [-4.467, -2.413, 9.618], [-4.467, -11.899, 9.618], [-1.486, -4.801, 10.199], [-1.486, -0.048, 10.189], [-1.486, -9.527, 10.206], [-3.166, -5.817, 10.78], [-3.166, -1.075, 10.776], [-3.168, -10.559, 10.765], [-5.758, -5.817, 10.777], [-5.759, -1.074, 10.775], [-5.757, -10.56, 10.763], [-4.463, -5.111, 11.473], [-4.463, -0.36, 11.469], [-4.462, -9.848, 11.464], [-4.462, -8.238, 11.543], [-4.461, -3.498, 11.543], [-4.461, -12.982, 11.539], [-1.482, -8.408, 11.928], [-1.481, -3.66, 11.918], [-1.481, -13.17, 11.919], [-0.023, -7.117, 12.493], [-0.016, -2.369, 12.46], [-0.024, -11.847, 12.466], [-2.943, -7.116, 12.489], [-2.947, -2.367, 12.454], [-2.939, -11.845, 12.461], [-4.462, -5.838, 12.982], [-4.461, -1.096, 12.974], [-4.461, -10.595, 12.962], [-1.484, -5.974, 13.305], [-1.482, -1.245, 13.338], [-1.483, -10.735, 13.287], [-1.483, -9.141, 13.428], [-1.482, -4.386, 13.418], [-1.481, -13.87, 13.423], [-2.82, -8.505, 14.115], [-2.809, -3.717, 14.11], [-2.81, -13.222, 14.116], [-0.147, -8.505, 14.119], [-0.156, -3.72, 14.115], [-0.152, -13.224, 14.118], [-4.461, -9.396, 14.486], [-4.459, -4.62, 14.497], [-4.458, -14.107, 14.493], [-10.401, -14.535, 17.438], [-7.442, -12.55, 16.545], [-10.353, -17.973, 17.424], [-7.432, -16.423, 16.079], [-10.359, -21.451, 17.109], [-7.387, -19.833, 16.999], [-10.406, -25.145, 17.209], [-7.396, -23.237, 16.87], [-6.586, -14.42, 19.757], [-9.394, -12.593, 19.876], [-6.522, -17.961, 19.835], [-9.377, -16.219, 19.953], [-6.433, -21.558, 19.874], [-9.378, -19.82, 19.953], [-6.46, -25.102, 19.85], [-9.408, -23.305, 19.857], [-10.22, -14.428, 22.62], [-7.242, -12.649, 22.62], [-10.22, -17.985, 22.62], [-7.242, -16.206, 22.62], [-10.22, -21.542, 22.62], [-7.242, -19.764, 22.62], [-10.22, -25.1, 22.62], [-7.242, -23.321, 22.62], [-6.249, -14.428, 25.379], [-9.227, -12.649, 25.379], [-6.249, -17.985, 25.379], [-9.227, -16.206, 25.379], [-6.249, -21.542, 25.379], [-9.227, -19.764, 25.379], [-6.249, -25.1, 25.379], [-9.227, -23.321, 25.379]]}, "structure_relaxed_by_DFT": {"cell_angstrom": [[-5.956, 0.0, 0.0], [0.0, -14.23, 0.0], [0.0, 0.0, 30.879]], "elements": ["Mg", "Mg", "Mg", "O", "O", "O", "O", "O", "O", "Si", "Si", "Si", "O", "O", "O", "O", "O", "O", "Mg", "Mg", "Mg", "Mg", "Mg", "Mg", "O", "O", "O", "O", "O", "O", "Si", "Si", "Si", "O", "O", "O", "O", "O", "O", "Mg", "Mg", "Mg", "Mg", "Mg", "Mg", "O", "O", "O", "O", "O", "O", "Si", "Si", "Si", "O", "O", "O", "O", "O", "O", "Mg", "Mg", "Mg", "Mg", "Mg", "Mg", "O", "O", "O", "O", "O", "O", "Si", "Si", "Si", "O", "O", "O", "O", "O", "O", "Mg", "Mg", "Mg", "Tl", "Tl", "Tl", "Tl", "Tl", "Tl", "Tl", "Tl", "Tl", "Tl", "Tl", "Tl", "Tl", "Tl", "Tl", "Tl", "Tl", "Tl", "Tl", "Tl", "Tl", "Tl", "Tl", "Tl", "Tl", "Tl", "Tl", "Tl", "Tl", "Tl", "Tl", "Tl"], "positions_angstrom": [[-1.492, -6.914, 5.5], [-1.492, -2.17, 5.5], [-1.492, -11.657, 5.5], [-3.137, -6.077, 5.678], [-3.137, -1.334, 5.678], [-3.137, -10.82, 5.678], [-5.801, -6.078, 5.678], [-5.801, -1.334, 5.678], [-5.801, -10.821, 5.678], [-4.469, -6.73, 6.356], [-4.469, -1.987, 6.356], [-4.469, -11.473, 6.356], [-4.469, -8.321, 6.511], [-4.469, -3.578, 6.511], [-4.469, -13.064, 6.511], [-1.491, -8.232, 6.859], [-1.491, -3.488, 6.859], [-1.491, -12.975, 6.859], [-5.908, -9.463, 7.341], [-5.908, -4.72, 7.341], [-5.908, -14.206, 7.341], [-3.03, -9.463, 7.342], [-3.03, -4.72, 7.342], [-3.03, -14.206, 7.342], [-4.469, -6.024, 7.875], [-4.469, -1.28, 7.875], [-4.469, -10.767, 7.875], [-1.491, -5.875, 8.245], [-1.491, -1.132, 8.245], [-1.491, -10.618, 8.245], [-1.49, -7.482, 8.363], [-1.49, -2.739, 8.363], [-1.49, -12.225, 8.363], [-2.788, -8.188, 9.05], [-2.788, -3.445, 9.05], [-2.788, -12.931, 9.05], [-0.193, -8.188, 9.05], [-0.193, -3.444, 9.05], [-0.193, -12.931, 9.05], [-4.467, -7.156, 9.618], [-4.467, -2.413, 9.618], [-4.467, -11.899, 9.618], [-1.49, -4.795, 10.19], [-1.488, -0.045, 10.182], [-1.488, -9.526, 10.197], [-3.169, -5.82, 10.772], [-3.165, -1.076, 10.769], [-3.168, -10.56, 10.763], [-5.765, -5.82, 10.772], [-5.763, -1.075, 10.767], [-5.763, -10.56, 10.762], [-4.467, -5.116, 11.465], [-4.464, -0.367, 11.461], [-4.465, -9.854, 11.46], [-4.468, -8.243, 11.542], [-4.467, -3.503, 11.538], [-4.464, -12.988, 11.54], [-1.488, -8.412, 11.927], [-1.488, -3.664, 11.912], [-1.483, -13.168, 11.913], [-0.03, -7.12, 12.473], [-0.025, -2.372, 12.432], [-0.032, -11.847, 12.446], [-2.948, -7.12, 12.475], [-2.952, -2.373, 12.444], [-2.943, -11.851, 12.452], [-4.467, -5.845, 12.975], [-4.466, -1.107, 12.965], [-4.466, -10.603, 12.959], [-1.487, -5.981, 13.302], [-1.483, -1.248, 13.328], [-1.487, -10.737, 13.295], [-1.493, -9.141, 13.425], [-1.492, -4.39, 13.408], [-1.485, -13.872, 13.412], [-2.83, -8.5, 14.111], [-2.818, -3.726, 14.105], [-2.808, -13.221, 14.11], [-0.154, -8.506, 14.119], [-0.16, -3.726, 14.107], [-0.152, -13.227, 14.11], [-4.465, -9.408, 14.476], [-4.464, -4.64, 14.485], [-4.452, -14.107, 14.46], [-10.284, -14.567, 17.338], [-7.257, -12.538, 16.563], [-10.142, -17.93, 17.34], [-7.282, -16.426, 16.056], [-10.109, -21.43, 16.95], [-7.15, -19.814, 16.927], [-10.174, -25.227, 17.102], [-7.177, -23.197, 16.845], [-6.627, -14.383, 19.59], [-9.485, -12.616, 19.77], [-6.591, -17.901, 19.69], [-9.431, -16.159, 19.885], [-6.527, -21.526, 19.776], [-9.463, -19.788, 19.81], [-6.556, -25.079, 19.691], [-9.513, -23.301, 19.705], [-10.296, -14.415, 22.404], [-7.318, -12.636, 22.404], [-10.296, -17.973, 22.404], [-7.318, -16.194, 22.404], [-10.296, -21.53, 22.404], [-7.318, -19.751, 22.404], [-10.296, -25.087, 22.404], [-7.318, -23.309, 22.404], [-6.325, -14.415, 25.162], [-9.303, -12.636, 25.162], [-6.325, -17.973, 25.162], [-9.303, -16.194, 25.162], [-6.325, -21.53, 25.162], [-9.303, -19.751, 25.162], [-6.325, -25.087, 25.162], [-9.303, -23.309, 25.162]]}, "run_times": ["search of a film's placings with PET-MAD (116 atoms): 85 s on 16 vCPUs (Intel Xeon).", "r²SCAN+rVV10 relaxation of a slab, 5 runs (32 to 116 atoms): 30 to 248 s each on 16 vCPUs (AMD EPYC, Intel Xeon).", "r²SCAN+rVV10 levels of a slab (116 atoms): 66 s on 16 vCPUs (AMD EPYC)."]}